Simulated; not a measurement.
{"formula": "Nb4FeC2", "space_group": "Cmcm", "property": "relaxed structure and formation energy", "method": {"name": "r²SCAN", "program": "dft", "known_error": "On magnetic metals in our tests, it missed measured formation enthalpies by 0.08 eV per atom and volumes by 2% on average. Its competing phases and elements may have used any of our builds. Put on one zero, their energies agreed within 0.13 meV per atom in nine of ten, but about one magnetic run in fifty ended in another state."}, "notes": ["A learned potential took the relaxation's first steps, and DFT finished it. No distortion of lower symmetry was looked for, except any that an order of spins or orbitals brings, so the crystal may be unstable against one.", "The hull is built from a list of measured and predicted phases of these elements, in the same method. Most of those were relaxed by a learned potential and then loosely by DFT, which in a few left the potential's cell as it was.", "In our tests the cohesive energies of 22 transition metals missed by 0.4 eV per atom on average, and a compound carries its elements' errors in proportion.", "The states at the Fermi level are averaged over about 0.1 eV.", "A label such as Nb1 counts that element's sites, in the structure's order.", "Our list of phases has no other structure of this formula, so none was compared.", "r²SCAN puts the magnetic metals Cr, Fe and Co too low in energy beside many of their compounds, so one that has been made can seem unstable, most of all where that element is among its competing phases. In our tests, the formation energies of CoSb, Co₂P, Zr₂Co, HfCo₂, FeGe, FeSi and Cr₃Si lay about 0.1 to 0.2 eV per atom above measured ones, but those of Pt's alloys with Cr or Fe (CrPt₃, FePt, FePt₃ and Fe₃Pt) lay about as far below.", "r²SCAN can give a metal moments that are too large, or that the real one lacks, and can choose the wrong order."], "structure": {"cell": {"a": 3.189, "b": 10.608, "c": 11.208}, "sites": [["Nb", "4a", 0, 0, 0], ["Nb", "4c", 0, 0.4282, 0.25], ["Nb", "8f", 0, 0.2681, 0.6094], ["Fe", "4c", 0, 0.1093, 0.25], ["C", "8f", 0, 0.3649, 0.0624]], "relaxed_in": "r²SCAN", "before_relaxation": {"source": "a calculated one from the Alexandria database", "space_group": "Cmcm", "cell": {"a": 3.182, "b": 10.652, "c": 11.246}, "sites": [["Nb", "4a", 0, 0, 0], ["Nb", "4c", 0, 0.4311, 0.25], ["Nb", "8f", 0, 0.2698, 0.6103], ["Fe", "4c", 0, 0.107, 0.25], ["C", "8f", 0, 0.3645, 0.0626]]}}, "values": {"formation_energy_eV_per_atom": -0.432, "energy_above_hull_meV_per_atom": 74, "cohesive_energy_eV_per_atom": 6.95, "band_gap_eV": 0.0, "states_at_fermi_level_per_eV_per_atom": 0.44, "unenhanced_sommerfeld_coefficient_mJ_per_K2_per_mol_of_atoms": 1.04, "density_g_per_cm3": 7.91, "volume_Å3_per_atom": 13.54, "magnetic_order": "ferromagnetic", "kind_of_order_is_decided_in_this_method": true, "net_moment_μB_per_formula_unit": 1.7, "dimensions_of_bonding": 3, "is_polar": false, "nearest_neighbours_Å": {"Nb–C": 2.18, "Nb–Fe": 2.5}, "neighbours": {"Nb1": "4 C at 2.25 Å, 2 Fe at 3.03 Å and 12 Nb at 3.10 to 3.31 Å", "Nb2": "2 C at 2.21 Å (145° apart), 2 Fe at 2.50 Å and 10 Nb (4 at 3.06, 2 at 3.19 and 4 at 3.31 Å)", "Nb3": "3 C (1 at 2.18 and 2 at 2.19 Å), 2 Fe at 2.59 Å and 10 Nb at 2.95 to 3.19 Å", "Fe": "8 Nb (2 at 2.50, 4 at 2.59 and 2 at 3.03 Å)", "C": "6 Nb at 2.18 to 2.25 Å [CNb₆ octahedron, angles 85 to 96°]"}, "shortest_distances_of_other_pairs_Å": {"Fe–Fe": 3.19}, "lowest_mixture_of_other_formulas": [{"formula": "Nb2C", "space_group": "Pnma", "share_of_atoms": 0.857, "formation_energy_eV_per_atom": -0.591, "structure_is_from": "the Materials Project"}, {"formula": "Fe", "share_of_atoms": 0.143}], "energy_above_that_mixture_meV_per_atom": 74}, "notes_on_the_results": {"notes": ["Through its 4 C, Nb1 shares edges with 4 Nb, and corners with 12 Nb (Nb–C–Nb 91 to 176°). Through its 2 C, Nb2 shares corners with 10 Nb (Nb–C–Nb 88 to 170°). Through its 3 C, Nb3 shares edges with 3 Nb, and corners with 9 Nb (Nb–C–Nb 88 to 176°). That count leaves out Fe.", "The formation energy is relative to bcc Nb, ferromagnetic bcc Fe and graphite."]}, "run_times": {"relaxation_and_ground_state": ["The learned potential PET-OMat, first guess at the structure, which DFT may not use (14 atoms): 8 s on 4 vCPUs (Intel Xeon).", "r²SCAN single point, 2 runs (14 atoms): 13 s (48 k-points, spin-polarised) and 19 s (240 k-points, light settings) on 4 vCPUs.", "r²SCAN single point, 26 runs (spin-polarised): from 8 s (14 atoms, 288 k-points, light settings) to 1.7 min (56 atoms, 144 k-points) on 16 vCPUs, summing to 14 min.", "r²SCAN relaxation, 3 runs (spin-polarised): from 22 s (14 atoms, 192 k-points, 6 steps) to 70 s (56 atoms, 48 k-points, 5 steps) on 16 vCPUs, summing to 2.1 min.", "r²SCAN single point with band energies (14 atoms, 576 k-points, bands at 240 k-points, spin-polarised): 32 s on 16 vCPUs (AMD EPYC).", "Together these used 4.5 vCPU-hours."]}}